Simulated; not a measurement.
{"formula": "Tl2ZrBr5F", "space_group": "I4mm", "property": "orbital make-up of the electronic states", "method": {"name": "r²SCAN+rVV10, with Löwdin's projections of the states", "program": "our DFT code", "known_error": "In our tests on 61 crystals, our DFT code and VASP agreed within 0.05 eV on a centre and 1 point on a share nine times in ten, but another choice of orbitals often changes a share by 10 to 60% of itself, and typically moves a centre by 0.1 eV, or by 0.3 for an early metal's d and 0.7 for a metal's p."}, "notes": ["Our DFT code projects the states on free atoms' orbitals, made orthogonal by Löwdin's method, and our own script averages over energy, so counts and shares are approximate.", "A shell's centre is the mean energy of the middle 80% of its filled states, over all its element's atoms, and its marks are the means around their 10% and 90% points. Its count includes its share of the bonds, so a formally empty shell has one too.", "What a shell has below the lowest energy that is counted, as in the 2s bands of N, O and F, is left out, so its count can be short.", "Energies are from the valence-band top, and states are counted down to −12 eV, or −17 for Tl 6s. A shell may have gaps between its marks, so its centre is a mean and needn't be a level. Weight in a distant band can pull a mark far out, and the centre too.", "The shares of the highest filled and the lowest empty state are means over any states that are degenerate with them. Those within 0.3 eV can differ, since a flatter band nearby can outweigh that state.", "The rest of the states lies in shells that aren't named, such as most elements' outer s, or in no orbital, as between the atoms. Most metals' empty p shells aren't projected on, so their neighbours' counts and shares take in part of that weight.", "These states are calculated without spin–orbit coupling, which would split Br 4p and Tl 6p.", "The remaining notes are on the crystal's structure and ground state.", "The gap of a halide in r²SCAN+rVV10 is typically 25 to 35% too narrow, by our tests."], "caution": "The crystal's structure or ground state is in some doubt; see the notes after the results.", "values": {"filled_shells": {"Tl 6s": {"electrons_per_atom": 2.0, "centre_eV": -3.66, "lower_mark_eV": -4.7, "upper_mark_eV": -1.1}, "Tl 6p": {"electrons_per_atom": 0.5, "centre_eV": -2.17, "lower_mark_eV": -3.6, "upper_mark_eV": -1.0}, "Zr 4d": {"electrons_per_atom": 2.0, "centre_eV": -3.04, "lower_mark_eV": -4.7, "upper_mark_eV": -1.3}, "Br 4p": {"electrons_per_atom": 5.3, "centre_eV": -1.69, "lower_mark_eV": -3.3, "upper_mark_eV": -0.5}, "F 2p": {"electrons_per_atom": 5.5, "centre_eV": -4.31, "lower_mark_eV": -4.7, "upper_mark_eV": -3.0}}, "shares_within_0.3_eV_of_the_valence_band_top_percent": {"Br 4p": 97, "Tl 6p": 1, "Zr 4d": 1, "the rest": 1}, "shares_within_0.3_eV_of_the_conduction_band_bottom_percent": {"Zr 4d": 79, "Br 4p": 11, "Tl 6p": 8, "the rest": 3}, "shares_of_the_highest_filled_state_percent": {"Br 4p": 99, "the rest": 1}, "shares_of_the_lowest_empty_state_percent": {"Zr 4d": 84, "Tl 6p": 9, "Br 4p": 5, "the rest": 2}}, "structure": {"cell": {"a": 7.48, "c": 9.688}, "sites": [["Tl", "4b", 0, 0.5, 0], ["Zr", "2a", 0, 0, 0.2559], ["Br", "2a", 0, 0, 0.9859], ["Br", "8c", 0.2494, 0.2494, 0.2464], ["F", "2a", 0, 0, 0.456]], "relaxed_in": "r²SCAN+rVV10", "starting_structure": "a calculated one from the Alexandria database"}, "ground_state": {"method": "r²SCAN+rVV10", "program": "our DFT code", "energy_above_hull_meV_per_atom": 63, "magnetic_order": "none"}, "notes_on_the_results": {"notes": ["The remaining notes are on the crystal's structure and ground state.", "The crystal's relaxation moved far from the starting structure.", "The crystal's strongest bonds, judged by their lengths, formed layers before its relaxation, and now form a three-dimensional network."]}, "run_times": {"this_property": ["Our DFT code, r²SCAN+rVV10 single point with density of states (9 atoms, 5×5×5 k-mesh, 11×11×11 k-mesh for the density of states): 37 s on 16 vCPUs (Intel Xeon)."]}}